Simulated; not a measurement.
{"property": "formation energy and charge levels of a defect in a 2D semiconductor or insulator", "host": "monolayer WS₂ (2H)", "formula": "WS2", "defect": "Hf on a site of S", "symbol": "Hf_S", "series": ["Atoms on a site of S, in monolayer WS₂, with what is put in changing", "Monolayers with Hf on the site of an anion, with the host changing"], "method": "Plane-wave PAW DFT in our DFT code, on a free-standing monolayer that repeats only in its plane, with no symmetry and no vibrations. r²SCAN+rVV10 made 66 rough relaxations in a cell of 48 sites at one k-point, from different sites, remade bonds, random moves and net spins, and from the lowest neutral shapes among 120 relaxations in the learned potential PET-MAD and in another. r²SCAN+rVV10 relaxed the lowest few at each charge in the main cell of 108 sites at Γ, and HSE06, which has no dispersion here, relaxed the lowest few of those, and each charge's shape at the next. r²SCAN+rVV10 also tried HSE06's lowest. rev-vdW-DF2 relaxed only r²SCAN+rVV10's lowest, or failing that HSE06's. Each of these three functionals has its own lattice, which is held. Forces were brought under 0.025 eV/Å. The charges from −2 to +2 were tried. The screened hybrid is a single point on HSE06's structure. It is r²SCAN with a share of exact exchange that follows the sheet's calculated screening, from 7% at short range to 100% at long range. Spin–orbit coupling is only in the values that name it, which are single points with any moment along the normal. Each listed charge's lowest state in the main cell was tested by our DFT code's search for lower electronic states. A charged cell is corrected to a lone defect by our own form of the dielectric-slab correction (after Komsa and others, Phys. Rev. X 4, 031044), with r²SCAN+rVV10's static polarisabilities and the far atoms' potentials.", "lab_check_and_known_error": "This kind missed its lab check for levels, sites and ionisation energies, and passed it for the type of doping. The levels were measured by tunnelling in Mo and W dichalcogenides on substrates, while these sheets are free, and are themselves uncertain by 0.1 to 0.35 eV. With spin–orbit shifts added, HSE06's one-electron levels missed 21 measured depths by 0.30 eV on average (14% of the gap, against a mark of 10%), mostly by being shallower, and ordered 87% of clearly different pairs rightly. Its charge transition levels missed 12 by 0.29 eV (15%), the screened hybrid's by 0.27 (14%), and both ordered only 55% rightly. HSE06 had the measured type of doping in 24 of 26 cases, and the site, shape or spin in 10 of 14, some of them measured on thicker crystals, and two hosts' ionisation energies missed by 3% on average. Before doubtful measurements were set aside those were 25 of 29, 10 of 15 and, for three hosts, 6%. No formation energy was checked against a measurement. In r²SCAN+rVV10, and mostly in Mo and W dichalcogenides, a cell about twice as large moved formation energies and levels by 0.02 eV on average (under 1% of the mean energy or gap), though a shallow carrier's can move by 0.2. In that functional VASP repeated 49 formation energies to 0.02 eV on average (0.7% of their mean size), and 99 levels to under 0.01 eV (0.3% of the gap). In 59 cases from across this kind, a search with three times the starts found an HSE06 state that was over 0.1 eV lower (4% of a typical gap) at 10 of 195 charges, by up to 0.85 eV, though at none in a Mo or W dichalcogenide.", "definitions": "A defect counts as named while its guests stay near their sites and no other atom leaves its own by most of a bond. Other defects of the same atoms, such as swaps, weren't searched in full. Charge transition levels are thermodynamic, between the lowest shapes and spins found at each charge, and include the weakly screened energy of charging a sheet in vacuum. Of the band gaps, only the screened hybrid's and G₀W₀'s have that energy too, so a level just beyond another method's edge (a negative depth) can be inside a free sheet's gap. The screened hybrid's depths can be a few tenths of an eV too large, as its gap is mostly wider than G₀W₀'s and lacks spin–orbit coupling. A substrate or a dielectric would narrow the gap, and make donors and acceptors shallower. A carrier spreads over the cell if its mean weight on the outer half of the atoms is over 60% of that on all. A charge that is only such a carrier isn't counted, and a method that doesn't hold a charge has no value for its levels. A defect that is positive at mid-gap acts as a donor, and one that is negative as an acceptor, while a neutral one may still be a deep trap. There two charges are given where a level lies within 0.1 eV, and a neutral defect's spread carrier counts as given up. The screening length is 2π times the in-plane polarisability. One-electron levels are Kohn–Sham eigenvalues above that method's valence band, aligned by the far atoms with no charge correction. They're among the ten bands on either side of the last filled one, less those that spread over the cell. Without spin or spin–orbit coupling each holds two electrons. HSE06's solid reservoirs have r²SCAN+rVV10's cells, which are scaled to its own minimum unless they hold layers, chains or molecules. In a limit that is rich in one of the host's elements, the monolayer sets the other's, and no further compound is considered. A method in which the monolayer is unstable against its elements has no such limits. Heights count from the bent sheet, and nearest atoms are in Å from the defect's middle, with z along the normal. Moments are Hirshfeld's. A small v is a vacancy.", "notes": ["In HSE06 the level to the charge +2 lies well inside the valence band, and isn't listed.", "In HSE06 the level to the charge -2 lies well inside the conduction band, and isn't listed."], "host_values": {"lattice_constants_Å": {"HSE06": [3.159], "r²SCAN+rVV10": [3.17], "rev-vdW-DF2": [3.173]}, "bonds_in_HSE06_Å": {"W–S": [2.4]}, "band_gap_eV": {"HSE06": 2.36, "screened hybrid": 2.93, "r²SCAN+rVV10": 1.97, "rev-vdW-DF2": 1.86, "r²SCAN+rVV10 with spin–orbit coupling": 1.71, "G₀W₀ from r²SCAN, on HSE06's structure": 2.7}, "valence_band_from_the_vacuum_eV": {"HSE06": -6.11, "screened hybrid": -6.43, "r²SCAN+rVV10": -5.95, "rev-vdW-DF2": -5.93, "r²SCAN+rVV10 with spin–orbit coupling": -5.72}, "static_screening_length_in_r²SCAN+rVV10_Å": 37.7, "formation_energy_eV_per_formula_unit": {"HSE06": -2.74, "r²SCAN+rVV10": -2.55, "rev-vdW-DF2": -2.49}}, "formation_energy_when_neutral_eV": {"from hcp Hf and α-S": {"HSE06": 3.3, "r²SCAN+rVV10": 3.39, "rev-vdW-DF2": 3.28}, "on the two limits": "They are lower bounds, since a guest's own compounds with the host's elements may form first, which can raise them by several eV.", "W-rich, with Hf from hcp Hf": {"HSE06": 1.93, "r²SCAN+rVV10": 2.11, "rev-vdW-DF2": 2.04}, "S-rich, with Hf from hcp Hf": {"HSE06": 3.3, "r²SCAN+rVV10": 3.39, "rev-vdW-DF2": 3.28}}, "charge_with_the_Fermi_level_at_mid_gap": {"HSE06": "0", "screened hybrid": "0", "r²SCAN+rVV10": "0", "rev-vdW-DF2": "0"}, "charges_stable_within_the_gap": {"HSE06": [1, 0], "screened hybrid": [1, 0]}, "charge_transition_levels": [{"transition": "(+1/0)", "from_the_vacuum_eV": {"HSE06": -5.78, "screened hybrid": -5.78, "r²SCAN+rVV10": -5.77, "rev-vdW-DF2": -5.84, "r²SCAN+rVV10 with spin–orbit coupling": -5.74}, "above_the_valence_band_eV": {"HSE06": 0.34, "screened hybrid": 0.65, "r²SCAN+rVV10": 0.18, "rev-vdW-DF2": 0.09, "r²SCAN+rVV10 with spin–orbit coupling": -0.02}, "below_the_conduction_band_eV": {"HSE06": 2.03, "screened hybrid": 2.28, "r²SCAN+rVV10": 1.79, "rev-vdW-DF2": 1.78, "r²SCAN+rVV10 with spin–orbit coupling": 1.73}}, {"transition": "(0/-1)", "caution": "Some of these results are doubtful; see the notes after them.", "from_the_vacuum_eV": {"HSE06": -3.37, "screened hybrid": -3.42, "r²SCAN+rVV10": -3.51, "rev-vdW-DF2": -3.7, "r²SCAN+rVV10 with spin–orbit coupling": -3.56}, "above_the_valence_band_eV": {"HSE06": 2.74, "screened hybrid": 3.02, "r²SCAN+rVV10": 2.44, "rev-vdW-DF2": 2.23, "r²SCAN+rVV10 with spin–orbit coupling": 2.16}, "below_the_conduction_band_eV": {"HSE06": -0.38, "screened hybrid": -0.09, "r²SCAN+rVV10": -0.46, "rev-vdW-DF2": -0.36, "r²SCAN+rVV10 with spin–orbit coupling": -0.45}, "notes_on_the_results": {"caution": ["At the charge -1 the carrier is lower when spread over the cell in HSE06, where a higher state that holds it is counted."]}}], "agreement_of_the_methods": "HSE06, r²SCAN+rVV10 and rev-vdW-DF2 agree on the sign of the formation energy from the elements, and span 0.11 eV, or 3% of the largest. HSE06, screened hybrid, r²SCAN+rVV10 and rev-vdW-DF2 agree on its charge at mid-gap. From the vacuum, the 4 functionals' (+1/0) levels span 0.07 eV, or 3% of HSE06's gap. From the vacuum, the 4 functionals' (0/-1) levels span 0.33 eV, or 14% of HSE06's gap.", "states": [{"charge": 1, "method": "HSE06", "net_spin_μB": 1, "structure": "One Hf lies 0.41 Å outwards and 0.52 Å sideways from a site of S, with 4 S at 2.64 (×2), 3.13 and 3.16 Å and 4 W at 2.67 (×2), 3.01 and 3.68 Å.", "largest_moments_μB": ["W 0.36", "Hf 0.30"], "Bader_charges_e": ["Hf +1.45"], "one_electron_levels_in_the_gap_eV": {"HSE06": ["0.14: up, filled, 61% on W, 28% on S, 11% on Hf", "2.20: up, empty, 41% on W, 34% on S, 25% on Hf", "2.26: up, empty, 48% on W, 34% on S, 17% on Hf", "1.05: down, empty, 50% on W, 27% on S, 23% on Hf", "2.29 (×2): down, empty, 47% on W, 34% on S, 20% on Hf"], "r²SCAN+rVV10 with spin–orbit coupling": ["0.46: empty", "1.55: empty", "1.59 (×2): empty", "1.62: empty"]}, "charge_correction_eV": 0.89, "nearest_atoms": ["Hf 0.00 0.00 1.87", "W -0.01 -2.26 -0.13", "W -1.61 0.38 -0.23", "W 1.59 0.39 -0.23", "S 1.51 2.13 1.51", "S -1.53 2.12 1.51", "S 1.53 -3.15 1.49", "S -1.56 -3.15 1.49", "S 3.06 -0.52 1.46", "S -3.08 -0.52 1.46", "S -0.01 -0.51 -1.77", "W -0.01 3.12 -0.08"]}, {"charge": 0, "method": "HSE06", "net_spin_μB": 0, "structure": "One Hf lies 0.35 Å outwards from a site of S, with 3 W at 2.71 (×2) and 2.72 Å and 6 S at 3.04 (×2), 3.05, 3.08 (×2) and 3.09 Å.", "Bader_charges_e": ["Hf +1.38"], "one_electron_levels_in_the_gap_eV": {"HSE06": ["0.29 (×2): filled, 56% on W, 26% on S, 18% on Hf"], "r²SCAN+rVV10 with spin–orbit coupling": ["0.06 (×2): filled", "0.23 (×2): filled"]}, "nearest_atoms": ["Hf 0.00 0.00 1.79", "W 1.58 0.92 -0.22", "W -1.55 0.93 -0.23", "W 0.02 -1.79 -0.23", "S -1.51 -2.60 1.46", "S -3.02 0.01 1.46", "S 1.55 -2.60 1.45", "S -1.49 2.66 1.45", "S 1.53 2.66 1.46", "S 3.06 0.01 1.46", "S 0.02 0.02 -1.80"]}, {"charge": -1, "method": "HSE06", "net_spin_μB": 1, "structure": "One Hf lies 0.44 Å outwards and 0.26 Å sideways from a site of S, with 4 W at 2.72 (×2), 2.88 and 3.91 Å and 6 S at 2.81 (×2), 3.06, 3.09 and 3.29 (×2) Å.", "largest_moments_μB": ["Hf 0.42", "W 0.08", "W 0.08"], "Bader_charges_e": ["Hf +1.27"], "one_electron_levels_in_the_gap_eV": {"HSE06": ["0.43: up, filled, 52% on W, 26% on S, 22% on Hf", "0.65: up, filled, 52% on W, 25% on S, 23% on Hf", "2.11: up, filled, 35% on W, 34% on S, 31% on Hf", "0.47: down, filled, 53% on W, 25% on S, 22% on Hf", "0.71: down, filled, 53% on W, 26% on S, 21% on Hf"], "r²SCAN+rVV10 with spin–orbit coupling": ["0.23 (×2): filled", "0.46: filled", "0.51: filled", "1.66: filled"]}, "charge_correction_eV": 0.75, "nearest_atoms": ["Hf 0.00 0.00 1.88", "W 1.75 1.02 -0.16", "W -1.36 1.04 -0.23", "W 0.21 -1.68 -0.24", "S -1.30 -2.46 1.48", "S -2.79 0.13 1.48", "S 1.74 -2.48 1.45", "S -1.29 2.77 1.45", "S 3.27 0.13 1.48", "S 1.74 2.78 1.48", "S 0.22 0.14 -1.78"]}], "run_times": ["r²SCAN+rVV10 single point in our DFT code (48 atoms): 13 s on 4 vCPUs (AMD EPYC).", "r²SCAN+rVV10 rough relaxations of the search, up to eight in turn, in our DFT code, 15 runs (48 atoms): 50 to 3,013 s each on 4 vCPUs (AMD EPYC, Intel Xeon).", "relaxations with a learned potential, and not DFT (48 atoms): 11 s on one shared H100.", "relaxations with the learned potential PET-MAD, and not DFT (48 atoms): 79 s on 16 vCPUs (Intel Xeon).", "r²SCAN+rVV10 single point in our DFT code, 7 runs (108 atoms): 21 to 86 s each on 16 vCPUs (AMD EPYC, Intel Xeon).", "r²SCAN+rVV10 relaxation in our DFT code, 9 runs (108 atoms): 59 to 417 s each on 16 vCPUs (AMD EPYC, Intel Xeon).", "HSE06 single point in our DFT code (108 atoms): 15 s on one H200.", "HSE06 relaxation in our DFT code, 7 runs (108 atoms): 10 to 23 s each on one H200.", "HSE06 relaxation in our DFT code, 3 runs (108 atoms): 248 to 870 s each on 16 vCPUs (Intel Xeon).", "HSE06 search for a lower electronic state in our DFT code, 4 runs (108 atoms): 26 to 48 s each on one H200.", "r²SCAN+rVV10 search for a lower electronic state in our DFT code, 6 runs (108 atoms): 172 to 1,230 s each on 16 vCPUs (AMD EPYC, Intel Xeon).", "screened hybrid single point in our DFT code (108 atoms): 20 s on one H200.", "screened hybrid single point with a search for a lower electronic state in our DFT code, 4 runs (108 atoms): 30 to 79 s each on one H200.", "rev-vdW-DF2 single point in our DFT code (108 atoms): 19 s on 16 vCPUs (AMD EPYC).", "rev-vdW-DF2 relaxation with a search for a lower electronic state in our DFT code, 5 runs (108 atoms): 55 to 186 s each on 16 vCPUs (AMD EPYC, Intel Xeon).", "r²SCAN+rVV10 spin–orbit single point in our DFT code (108 atoms): 9 s on one H200.", "r²SCAN+rVV10 spin–orbit single point with a search for a lower electronic state in our DFT code, 4 runs (108 atoms): 14 to 30 s each on one H200.", "HSE06 search for a lower electronic state in our DFT code (108 atoms): 6,072 s on 32 vCPUs (Intel Xeon).", "screened hybrid single point with a search for a lower electronic state in our DFT code (108 atoms): 44 s on one H100.", "r²SCAN+rVV10 spin–orbit single point with a search for a lower electronic state in our DFT code (108 atoms): 17 s on one H100."]}